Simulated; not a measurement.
{"formula": "TbHo3S6", "space_group": "P2_1/m", "property": "point defect", "of": {"defect": "Zr on Tb's site"}, "method": {"name": "r²SCAN supercell at one k-point, searched from several starting structures in PBEsol, corrected for its size, and set against HSE06's band edges", "program": "VASP 6.6.1, with our DFT code for the band edges and the permittivity, and pydefect 0.10.1 for the correction"}, "notes": ["Charges from +1 to −1 were calculated, in a supercell of 60 atoms whose images lie 11.0 Å apart. There, at one mean-value k-point, away from Γ, VASP relaxed ten defect structures with PBEsol, and then, with r²SCAN, the best at each charge that the defect held. A relaxation stops, often at its first step in the second functional, once it is predicted to gain under 4 meV more in the first or 8 meV in the second, and that gain is counted. One that runs out of steps may have up to 50 meV left. The size correction (after Kumagai and Oba) uses a static permittivity of 14.6 to 17.7 by axis.", "The remaining notes are on the crystal's structure and ground state.", "Tb and Ho are calculated as trivalent, with their 4f electrons held in the core, so those moments and levels are left out. Their PAW files are pslibrary's, regenerated with an added f projector that was set by agreement with VASP.", "The gap in r²SCAN is typically 20 to 30% too narrow, by our tests."], "caution": "Some of these results are doubtful; see the notes after them.", "structure": {"cell": {"a": 10.966, "b": 3.925, "c": 11.233, "beta": 108.77}, "sites": [["Tb", "2e", 0.0452, 0.25, 0.1913], ["Ho", "2e", 0.1611, 0.25, 0.5843], ["Ho", "2e", 0.4343, 0.25, 0.3317], ["Ho", "2e", 0.682, 0.25, 0.0032], ["S", "2e", 0.1122, 0.25, 0.9626], ["S", "2e", 0.3973, 0.25, 0.5623], ["S", "2e", 0.4774, 0.25, 0.1127], ["S", "2e", 0.7433, 0.25, 0.7757], ["S", "2e", 0.8077, 0.25, 0.2509], ["S", "2e", 0.9184, 0.25, 0.5975]], "relaxed_in": "r²SCAN", "starting_structure": "a calculated one from the Alexandria database"}, "values": {"host_band_gap_eV": 1.9, "stable_charges": [1, 0], "further_charges_may_be_stable": true, "transition_levels": [{"charges": "+1/0", "above_valence_band_eV": 1.49, "below_conduction_band_eV": 0.4, "kind": "electron localised at the defect"}], "formation_energy_with_fermi_level_at_valence_band_top_eV": {"+1": -0.68, "0": 0.81, "-1": 3.23}, "formation_energy_with_fermi_level_in_mid_gap_eV": 0.27, "growth_for_these_energies": {"favours_the_defect": "most", "chemical_potentials_from_elements_at_0_K_eV": {"Zr": -1.82, "Tb": -3.18}, "in_equilibrium_with": ["solid Tb₂S₃ from the Materials Project", "solid Zr₂S₃ (structure by analogy)"]}, "unpaired_electrons_outside_4f_shells": {"+1": 0, "0": 1}, "capture_of_a_carrier": {"charge_before": 0, "captures": "hole", "zero_phonon_line_eV": 1.49, "relaxation_energy_eV": 0.3, "mean_phonon_energy_meV": 30, "huang_rhys_factor": 10.1, "classical_barrier_to_nonradiative_capture_eV": 1.18, "emission_peak_if_radiative_eV": 1.19, "emission_width_at_300_K_eV": 0.31}}, "ground_state": {"method": "r²SCAN", "program": "our DFT code", "energy_above_hull_meV_per_atom": 3, "magnetic_order_without_4f_moments": "none"}, "notes_on_the_results": {"notes": ["Aligned by the mean electrostatic potential, HSE06's valence-band top lies 0.36 eV below r²SCAN's, and its conduction-band bottom 0.10 eV above r²SCAN's, whose gap is 1.44 eV with the supercell's settings. The 4f electrons of Tb and Ho are held in the core, so any band edge, level or trapping that they would bring is left out. Unless it is said below, a deep level stays put while those edges move, so its depth changes by that edge's shift.", "At the level (+1/0) the electron is localised on a single Zr (one with 8 S neighbours). Its energy is taken from the orbital that it fills, in the distorted cell with that orbital empty, since r²SCAN would spread it out, and moves with the conduction-band bottom from r²SCAN to HSE06. It isn't known whether the defect can turn negative, since no starting structure put a second electron into the first one's distortion.", "At a charge of +1, it has 8 S at 2.62 to 2.97 Å, where Tb had 8 S at 2.81 to 3.00 Å. At a charge of 0 the defect has the localised electron. 58% of its orbital is on one Zr. The Zr's 8 bonds to S, of 2.62 to 2.97 Å, lengthen by between 0.00 and 0.09 Å.", "These energies put the crystal 3 meV per atom above its competing phases of other formulas, which is within the functional's error, so it is taken as level with them, which narrows the chemical potentials' range or fixes them.", "At a charge of 0 the defect can capture a hole from the valence-band top, which frees 1.49 eV. The atoms then move, by 1.7 amu^½ Å in mass-weighted distance, and give 0.30 eV to phonons, so the emission peaks at 1.19 eV. Of that relaxation, 0.16 eV is the correction for the cell's size, mostly for the ions' polarisation beyond it. The motion and its forces are only those within the cell. By the forces that set off that motion, the phonons' mean energy is 30 meV, and so the Huang–Rhys factor is 10. That makes the band 0.22 eV wide at half its height in the cold, and 0.31 eV at 300 K. The two states' parabolas cross 1.2 eV up, which is the classical barrier to capture without light. Any error in HSE06's gap passes into these energies. Stiff modes rule the phonons' mean energy, so the Huang–Rhys factor is a lower bound. In our tests in GaN, this method's emission peaks were 0.15 to 0.9 eV too low.", "Where Zr has a partly filled d or f shell, its levels are less sure, since r²SCAN misplaces such a shell. At a charge of −1 the extra electrons spread widely from each of the search's usual starting structures that settled in PBEsol, whose conduction band lies too low. So four distorted starting structures were relaxed again at a k-point where that band lies 0.58 eV higher. None gave a settled structure with those electrons localised in the gap. A DX centre isn't ruled out.", "With the Fermi level less than 0.68 eV above the valence-band top its energy is below zero, so it would form until it had pushed the Fermi level back.", "At a charge of −1, where it isn't stable, the last carriers may be the band's own, which only so small a cell holds near the defect. Only the nearest neighbours are listed, so longer bonds may be left out."], "on_the_method": {"known_error": "Twenty donors' levels were 0.15 eV from measured ones on average, but the seven deeper than 0.1 eV were 0.4 off and the worst 1.4; formation energies were 0.5 eV off for Schottky and Frenkel pairs, nearly all in halides, and a like calculation of neutral oxygen vacancies was 0.8 eV off."}}, "run_times": {"this_property": ["Our DFT code, r²SCAN single point (20 atoms, 24 k-points): 16 s on 4 vCPUs (Intel Xeon).", "Our DFT code, HSE06 single point (20 atoms, 48 k-points): 2.0 min on 32 vCPUs (Intel Xeon).", "Our DFT code, r²SCAN single point with band energies (20 atoms, 48 k-points, bands at 4 k-points): 31 s on 4 vCPUs (Intel Xeon).", "Our DFT code, r²SCAN DFPT Γ-point phonons, permittivity and Born charges with their ground state (20 atoms, 48 k-points, 336-point k-mesh for the field's response in a reduced basis): 26 min on 16 vCPUs (Intel Xeon).", "pydefect, finite-size charge corrections, 16 runs: 2 s each on 4 vCPUs (AMD EPYC), summing to 32 s.", "Its runs, timed or not, include those on the perfect crystal, and any on an element, but not those behind its hull of competing phases."]}}